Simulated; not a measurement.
{"guest": "N", "face": "CoSi(100)", "about": "N in place of Si, from the face inwards. That bears on whether it gathers at the face of a growing film of CoSi, or is buried in it. The face was cut from the crystal with a = 4.42 Å, with Co and Si outermost. In r²SCAN+rVV10 a thinner clean slab has a lower magnetic state, which isn't used.", "method": "Plane-wave PAW DFT in VASP 6.6.1, with its usual datasets at 450 eV. rev-vdW-DF2 made the structures, from the proposals of the learned potential PET-MAD. RPBE, BEEF-vdW and r²SCAN+rVV10 are single points on those, with all lengths scaled to each one's own lattice. The face is an ideal one, in a small cell with no other defect, and energies are electronic unless they say otherwise. The slab is Co40Si40, 9.7 Å thick with its lowest 24 atoms held, in a cell of 0.78 nm² by 23.3 Å. Its k-mesh is 3×3 for structures and 4×4 shifted for energies, which are extrapolated from a Gaussian smearing of 0.2 eV, and have a dipole correction. The slab's runs have no spin, and each state was tested for a magnet from one start in rev-vdW-DF2. Against rev-vdW-DF2's, lengths are +0.9% in RPBE, +0.3% in BEEF-vdW, -0.9% in r²SCAN+rVV10. The guest is counted from NH3 less 3/2 H2, in the gas, and the atom that it replaces from solid Si, which needn't be in equilibrium with this compound.", "search": "One Si atom was replaced in each of 4 of its planes. At each site, PET-MAD relaxed 32 starts up to 1.5 Å off the site, and DFT the lowest one or two that stayed within 2.4 Å of it and left the other atoms on theirs. Any structure in which whole planes of the film had slid was set aside, even if lower, since these values are for the unfaulted film. The guest may be lower between the atoms, on top of the face, or where a neighbour has filled the site, none of which is sought here, and nor is any barrier.", "known_errors": ["Our check against measurements, mostly quoted ones, had only lone atoms in pure metals, with no halogen and only two on a lattice site. It added the interstitials' zero-point energies. For the deepest H's energy against the enthalpy of solution in the bulk, in 14 cases (H), rev-vdW-DF2 was off by a mean 0.11 eV (24% of their mean size), and by 21% in the changes between them, which met our mark. The first figure is 42% in RPBE, 52% in BEEF-vdW and 23% in r²SCAN+rVV10. For the face's state against the deepest, beside the enthalpy of segregation, in 15 cases (C, S, Si and H), rev-vdW-DF2 was off by a mean 0.29 eV (23% of their mean size), and by 56% in the changes between them, which missed our mark. The first figure is 25% in RPBE, 25% in BEEF-vdW and 30% in r²SCAN+rVV10. Those on a lattice site were off by 0.70 eV (50%) and 0.75 eV (79%), against measurements that we had marked beforehand as weak.", "In random samples, the differences between a case's states and tops moved by a mean 0.01 eV (1% of their mean size) and at most 0.10 eV, in 174 cases, with two more k-points each way in rev-vdW-DF2. Lone atoms' formation energies then moved by a mean 0.01 eV (1% of their mean size) and at most 0.14 eV, in 171 cases. The Bader charges' grid wasn't tested.", "Our DFT code, a second code with its own datasets, differed on the energies between states and tops by a mean 0.02 eV (1% of their mean size) and at most 0.14 eV, in 122 cases, and in r²SCAN+rVV10 by a mean 0.02 eV (1% of their mean size) and at most 0.15 eV, in 122 cases. It didn't repeat the formation energies.", "On lattice sites, a larger slab moved those differences in rev-vdW-DF2 by a mean 0.11 eV (13% of their mean size) and at most 0.53 eV, in 18 cases, and the formation energies by a mean 0.09 eV (5% of their mean size) and at most 0.59 eV, in 20 cases.", "Between the atoms, a larger slab moved those differences in rev-vdW-DF2 by a mean 0.08 eV (4% of their mean size) and at most 0.37 eV, in 9 cases, and the formation energies by a mean 0.05 eV (4% of their mean size) and at most 0.20 eV, in 9 cases.", "With three times the starts, on the same potential, 1 of 119 states and 1 of 15 tops were new or over 0.05 eV lower."], "sites": [{"site_under_the_outermost_atoms_Å": 0.0, "the_guest_lies": "beside or over the vacancy, rather than in it", "formation_energy_eV": {"rev-vdW-DF2": 2.64, "RPBE": 3.0, "BEEF-vdW": 2.82, "r²SCAN+rVV10": 2.98, "range": "0.36 eV, 13% of their mean size", "signs": "agree"}, "energy_over_that_at_4.4_Å_eV": {"rev-vdW-DF2": -1.63, "RPBE": -1.72, "BEEF-vdW": -1.77, "r²SCAN+rVV10": -1.81, "range": "0.18 eV, 10% of their mean size", "signs": "agree"}, "in_rev-vdW-DF2": {"move_off_the_site_Å": 0.96, "height_over_the_clean_face's_outermost_atoms_Å": 0.34, "nearest_neighbours_Å": {"Co": [1.81, 1.81, 1.82]}, "bader_charge_e": -0.81, "largest_move_of_a_film_atom_Å": 0.54, "it_and_its_neighbours_Å": "N 0.00 0.00 0.34; Co 0.06 -1.76 -0.03; Co -1.36 0.07 -0.85; Co 0.12 1.78 0.01"}}, {"site_under_the_outermost_atoms_Å": 0.6, "outcome": "No minimum was found with the guest on that site. DFT's starts ended 4 with one of the film's atoms moved by over 1.5 Å."}, {"site_under_the_outermost_atoms_Å": 3.0, "the_guest_lies": "beside or over the vacancy, rather than in it", "formation_energy_eV": {"rev-vdW-DF2": 3.91, "RPBE": 4.36, "BEEF-vdW": 4.26, "r²SCAN+rVV10": 4.33, "range": "0.45 eV, 11% of their mean size", "signs": "agree"}, "energy_over_that_at_4.4_Å_eV": {"rev-vdW-DF2": -0.36, "RPBE": -0.37, "BEEF-vdW": -0.32, "r²SCAN+rVV10": -0.46, "range": "0.14 eV, 37% of their mean size", "signs": "agree"}, "in_rev-vdW-DF2": {"move_off_the_site_Å": 1.4, "height_over_the_clean_face's_outermost_atoms_Å": -1.93, "nearest_neighbours_Å": {"Co": [1.81, 1.84, 1.93], "Si": [1.83]}, "bader_charge_e": -1.3, "largest_move_of_a_film_atom_Å": 0.38, "it_and_its_neighbours_Å": "N 0.00 0.00 -1.93; Co -1.64 0.73 -2.11; Si -0.23 -0.79 -0.30; Co 0.64 1.49 -1.05; Co -0.24 -1.55 -3.05"}}, {"site_under_the_outermost_atoms_Å": 4.4, "the_guest_lies": "in the site", "formation_energy_eV": {"rev-vdW-DF2": 4.27, "RPBE": 4.73, "BEEF-vdW": 4.58, "r²SCAN+rVV10": 4.79, "range": "0.52 eV, 11% of their mean size", "signs": "agree"}, "in_rev-vdW-DF2": {"move_off_the_site_Å": 0.55, "height_over_the_clean_face's_outermost_atoms_Å": -4.66, "nearest_neighbours_Å": {"Co": [1.85, 1.86, 1.89]}, "bader_charge_e": -0.82, "largest_move_of_a_film_atom_Å": 0.12, "it_and_its_neighbours_Å": "N 0.00 0.00 -4.66; Co -0.58 -1.74 -4.38; Co -1.73 0.37 -5.25; Co 0.34 -0.52 -6.44"}}], "doubts": ["Some of these results are doubtful; see the notes after them."], "notes_on_the_results": {"doubts": ["The clean slab may be a magnet, as its test with spin gave no usable energy.", "The state at 3.0 Å may be a magnet, as its test with spin gave no usable energy."]}, "run_times": ["rev-vdW-DF2 single points on a crystal at several volumes in VASP, 2 runs (2 to 8 atoms): 395 to 525 s each on 16 vCPUs (AMD EPYC).", "RPBE single points on a crystal at several volumes in VASP, 2 runs (2 to 8 atoms): 23 to 93 s each on 16 vCPUs (AMD EPYC).", "BEEF-vdW single points on a crystal at several volumes in VASP, 2 runs (2 to 8 atoms): 395 to 598 s each on 16 vCPUs (AMD EPYC).", "r²SCAN+rVV10 single points on a crystal at several volumes in VASP, 2 runs (2 to 8 atoms): 354 to 367 s each on 16 vCPUs (AMD EPYC).", "a search with the learned potential PET-MAD, 5 runs (80 atoms): 51 to 169 s each on 16 vCPUs (AMD EPYC, Intel Xeon).", "rev-vdW-DF2 relaxation of a slab in VASP, with the learned potential PET-MAD choosing the steps, 12 runs (80 atoms): 813 to 5,572 s each on 16 vCPUs (AMD EPYC, Intel Xeon).", "rev-vdW-DF2 single point on a slab in VASP, with Bader's charges by critic2, 7 runs (80 atoms): 759 to 1,054 s each on 16 vCPUs (AMD EPYC, Intel Xeon).", "RPBE, BEEF-vdW and r²SCAN+rVV10 single points on a slab in VASP, 4 runs (80 atoms): 2,099 to 4,074 s each on 16 vCPUs (AMD EPYC).", "rev-vdW-DF2 test for spin in VASP, 4 runs (80 atoms): 2,799 to 8,773 s each on 16 vCPUs (AMD EPYC).", "rev-vdW-DF2 relaxation of a molecule, and its single points in four functionals, in VASP, 2 runs (2 to 4 atoms): 132 to 197 s each on 16 vCPUs (AMD EPYC, Intel Xeon)."]}